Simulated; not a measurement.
{"formula": "SnP2O7", "space_group": "P-1", "property": "Seebeck coefficient against doping and temperature", "of": {"carriers": "holes"}, "method": {"name": "Boltzmann equation at a constant relaxation time, on HSE06's bands with spin–orbit coupling, as our own script fitted them to its levels and r²SCAN's", "program": "The DFT code and BoltzTraP2 26.3.1", "known_error": "In our only tests with gaps over 1 eV in r²SCAN, on three oxides and TiCoSb, whose gaps reach 2.2 eV, it fell short of all 14 measured coefficients, typically by a third."}, "notes": ["BoltzTraP2 interpolated the bands from 170 k-points that symmetry leaves distinct, and misses further points near the edges by about 1 meV.", "Each mass is that of one parabolic band with as many holes and the same conductivity or Seebeck coefficient.", "The values without an axis are for grains of all orientations side by side. In so low a symmetry the axes are the conductivity's principal ones, which are found anew at each doping and temperature.", "While one sign of carrier conducts, the coefficient depends on how the relaxation time changes with energy, and not on its length. The second set of values has scattering in proportion to the density of states, which in doped crystals missed measurements by more, nearly always falling short, and sometimes had the wrong sign.", "Doping only moves the Fermi level in the static crystal's bands, which is crude at 10²¹ per cm³. Phonon drag and polarons are left out, and whether the crystal can be so doped or so heated isn't calculated.", "The remaining notes are on the crystal's structure and ground state.", "The gap in r²SCAN is typically 20 to 30% too narrow, by our tests."], "caution": "Some of these results are doubtful; see the notes after them.", "values": {"net_doping_per_cm3": [1e+18, 1e+19, 1e+20, 1e+21], "seebeck_coefficient_microvolt_per_K": {"300 K": [718, 520, 325, 149], "600 K": [808, 609, 411, 217], "900 K": [847, 649, 450, 253]}, "seebeck_coefficient_with_scattering_by_density_of_states_microvolt_per_K": {"300 K": [637, 439, 244, 68], "600 K": [746, 548, 351, 161], "900 K": [804, 605, 407, 213]}, "seebeck_coefficient_by_axis_microvolt_per_K": {"best conducting": {"300 K": [704, 506, 310, 130], "600 K": [787, 589, 391, 197], "900 K": [829, 631, 432, 235]}, "second": {"300 K": [713, 515, 320, 152], "600 K": [819, 621, 423, 232], "900 K": [862, 664, 466, 269]}, "third": {"300 K": [803, 605, 408, 213], "600 K": [844, 646, 447, 246], "900 K": [865, 666, 468, 268]}}, "conductivity_over_relaxation_time_1e18_per_ohm_m_s": {"300 K": [0.0044, 0.043, 0.42, 3.3], "600 K": [0.0024, 0.024, 0.23, 2.1], "900 K": [0.0017, 0.017, 0.16, 1.5]}, "conductivity_over_relaxation_time_by_axis_1e18_per_ohm_m_s": {"best conducting": {"300 K": [0.0079, 0.079, 0.76, 5.7], "600 K": [0.0037, 0.037, 0.36, 3.2], "900 K": [0.0024, 0.024, 0.23, 2.1]}, "second": {"300 K": [0.0036, 0.035, 0.34, 2.6], "600 K": [0.002, 0.02, 0.2, 1.8], "900 K": [0.0015, 0.015, 0.15, 1.4]}, "third": {"300 K": [0.0016, 0.016, 0.16, 1.7], "600 K": [0.0014, 0.014, 0.14, 1.4], "900 K": [0.0011, 0.011, 0.11, 1.1]}}, "fermi_level_below_the_valence_band_top_eV": {"300 K": [-0.16, -0.1, -0.04, 0.03], "600 K": [-0.38, -0.27, -0.15, -0.02], "900 K": [-0.63, -0.45, -0.27, -0.09]}, "conductivity_mass_in_electron_masses": {"300 K": [6.5, 6.5, 6.7, 8.5], "600 K": [12, 12, 12, 13], "900 K": [17, 17, 17, 18]}, "seebeck_mass_in_electron_masses": {"300 K": [5.7, 5.7, 5.8, 6.1], "600 K": [5.7, 5.7, 5.7, 5.6], "900 K": [5.2, 5.2, 5.1, 5.0]}, "highest_power_factor_over_relaxation_time_1e10_W_per_m_K2_s": {"300 K": 7.5, "600 K": 9.9, "900 K": 9.9}, "doping_at_that_power_factor_per_cm3": {"300 K": 8e+20, "600 K": 1e+21, "900 K": 1e+21}, "seebeck_coefficient_at_that_power_factor_microvolt_per_K": {"300 K": 168, "600 K": 217, "900 K": 253}, "gap_of_these_bands_eV": 6.27}, "structure": {"cell": {"a": 5.116, "b": 6.764, "c": 8.415, "alpha": 68.66, "beta": 88.81, "gamma": 88.8}, "sites": [["Sn", "2i", 0.2419, 0.2104, 0.2312], ["P", "2i", 0.2474, 0.1161, 0.6636], ["P", "2i", 0.2768, 0.4512, 0.8127], ["O", "2i", 0.0356, 0.9407, 0.2842], ["O", "2i", 0.0958, 0.6414, 0.7396], ["O", "2i", 0.1765, 0.2867, 0.9781], ["O", "2i", 0.2857, 0.344, 0.6733], ["O", "2i", 0.3099, 0.1494, 0.4804], ["O", "2i", 0.4372, 0.9623, 0.7866], ["O", "2i", 0.4439, 0.4843, 0.1746]], "relaxed_in": "r²SCAN", "starting_structure": "a calculated one from the Materials Project"}, "ground_state": {"method": "r²SCAN", "program": "dft", "energy_above_hull_meV_per_atom": 0, "magnetic_order": "none"}, "notes_on_the_results": {"notes": ["The holes are so heavy that they may hop rather than move in bands, which the calculation assumes.", "The bands are r²SCAN's, corrected by a fit to HSE06's own levels at 40 k-points. Near the edges the fit misses a point that is left out of it by about 3 meV, on average.", "The bands have a gap of 6.27 eV, against a gap of 5.09 eV in r²SCAN with spin–orbit coupling.", "Within 0.3 eV of their top, the valence bands have maxima at the zone-boundary point k = (0, 0.5, 0) (one valley), at the zone-boundary point k = (0.5, 0, 0.5) (one valley, 0.09 eV lower), at the zone-boundary point k = (0, 0.5, 0.5) (one valley, 0.10 eV lower), at the zone-boundary point k = (0, 0.5, 0.5) (one valley, 0.20 eV lower) and further off at other points. Here k is in the reciprocal axes of the conventional cell. Valleys with a barrier of under 15 meV between them count as one.", "The highest power factor is sought among the dopings of 10¹⁷ to 10²¹ per cm³ that give the coefficient the carriers' own sign, and leave the Fermi level within 0.5 eV of the gap. At 600 and 900 K it is still rising at one of those limits."]}, "run_times": {"this_property": ["r²SCAN+SOC single point with band energies, 5 runs (20 atoms, 45 k-points): from 15 s (bands at 10 k-points) to 74 s (bands at 102 k-points) on 16 vCPUs (AMD EPYC), summing to 2.9 min.", "Gaussian-process model of a hybrid's correction to the bands, 3 runs: 1 to 3 s each on 4 vCPUs, summing to 6 s.", "HSE06+SOC single point with band energies, 2 runs (20 atoms, 18 k-points, light settings): 84 s (bands at 12 k-points) and 2.2 min (bands at 18 k-points) on 16 vCPUs (AMD EPYC).", "BoltzTraP2, band interpolation and Boltzmann transport (20 atoms, 14 bands, 170 irreducible k-points): 6 s on 4 vCPUs (Intel Xeon).", "BoltzTraP2, band interpolation and search for valleys (20 atoms, 14 bands, 170 irreducible k-points): 4 s on 4 vCPUs (Intel Xeon).", "Together these used 1.7 vCPU-hours."]}}